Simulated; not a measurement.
{"formula": "Ca3Ac2PuN6", "space_group": "C2/m", "property": "refractive index and optical absorption", "method": {"name": "r²SCAN by independent particles, moved to HSE06's gap, without excitons, local fields, phonons or spin–orbit coupling", "program": "dft", "known_error": "We have no test on magnets, and in our tests on 54 other crystals with direct gaps over 1.2 eV, it missed the refractive index measured below the gap by 3% on average."}, "notes": ["Spin–orbit coupling, which is left out, splits a partly filled f shell, and may change the gap and this spectrum markedly.", "The onsets share the error of HSE06's gap. We have no test on such magnets, and in our tests on four magnetic dioxides of actinides HSE06 missed the measured gap by 0.3 eV on average.", "The remaining notes are on the crystal's structure and ground state.", "A partly filled 5f shell has several states in r²SCAN, and a calculation can end in one that is up to 0.1 eV per atom above the lowest, with another gap and another ranking of the magnetic orders.", "r²SCAN puts the filled 5f levels of plutonium too high and the empty ones too low, so the real gap may be much wider than r²SCAN's.", "r²SCAN can choose the wrong magnetic order, or give one to a crystal that really has none."], "caution": "Some of these results are doubtful; see the notes after them.", "structure": {"cell": {"a": 6.342, "b": 11.267, "c": 6.156, "beta": 109.65}, "sites": [["Ca", "2a", 0, 0, 0], ["Ca", "4g", 0, 0.3568, 0], ["Ac", "4h", 0, 0.166, 0.5], ["Pu", "2d", 0, 0.5, 0.5], ["N", "4i", 0.265, 0, 0.7332], ["N", "8j", 0.2074, 0.3644, 0.7189]], "relaxed_in": "r²SCAN", "starting_structure": "a calculated one from the Alexandria database"}, "values": {"refractive_index_at_long_wavelengths": 2.66, "electronic_permittivity": 7.06, "refractive_index_at_589_nm": 3.01, "refractive_index_at_589_nm_by_polarisation": {"at 18° from c": 2.77, "at 37° from a": 2.92, "along b": 3.31}, "birefringence_at_long_wavelengths": 0.274, "birefringence_at_589_nm": 0.541, "abbe_number": null, "onset_of_direct_absorption_at_1_per_μm_eV": 1.83, "onset_above_band_gap_eV": 0.1, "onset_of_direct_absorption_at_10_per_μm_eV": 1.85, "direct_absorption_at_589_nm_per_μm": 5.8, "efficiency_of_an_ideal_solar_cell_0.5_μm_thick_by_direct_absorption_percent": 24.6}, "ground_state": {"method": "r²SCAN", "program": "dft", "energy_above_hull_meV_per_atom": 74, "magnetic_order": "antiferromagnetic"}, "notes_on_the_results": {"notes": ["Every transition is moved up by 0.99 eV, which makes the least direct gap 1.83 eV, as in HSE06. The band gap in HSE06 is 1.73 eV, and without phonons nothing is absorbed between the two.", "The transition across r²SCAN's least direct gap is weak: its Kane energy 2|p|²/m is 0.08 eV, as a mean over polarisations. The first transition at that point whose mean Kane energy is 1 eV or more lies 2.82 eV higher. But absorption is strong just above that gap, so the transition across the least direct gap doesn't describe the edge.", "Some polarisation reaches 1 per μm at 1.83 eV, and at 2.41 eV all of them do, a spread of 0.58 eV. The first polarisation lies along b and the last at 39° from c, 90° apart.", "Up to 9 eV, the mean ε₂, smoothed by 0.1 eV, has a peak of 8.4 at 4.7 eV.", "Light of 589 nm lies above the direct gap, so the index there is the real part of a complex one, which we haven't tested and which can change fast with the wavelength. The mean index rises by 0.3925 from 656 to 486 nm, for an Abbe number of 5.1, which doesn't count, since the crystal absorbs at or near those wavelengths.", "Sunlight (AM1.5G) offers 21.6 mA/cm² above the band gap of 1.73 eV, of which a film 500 nm thick on a mirror, with no reflection at its front, absorbs 18.7 by direct transitions. With only the radiative loss of a perfect absorber with that gap, a film's efficiency would be 24.6%. That is as uncertain as the absorption near the edge.", "The shift exceeds the gap that it corrects, so the strength of the absorption near the edge is uncertain. Where that absorption is strong, the index is uncertain too, even at long wavelengths. In a magnet one shift for all transitions is crude, and those within an ion's own shell, which colour many such crystals, are missing. With Pu, spin–orbit coupling could lower the edge by anything from almost nothing to about 1.2 eV, and no value from this spectrum is corrected for that. If p, d or f levels of Pu form a band edge, spin–orbit coupling mixes them, which can brighten a weak or forbidden transition, though not one that parity forbids, and can shrink the spread between polarisations. r²SCAN misplaces the f levels of Pu, so the transitions from or to them are unreliable.", "The remaining notes are on the crystal's structure and ground state.", "The ground state's moments on plutonium are the spins alone, without the orbital moments that spin–orbit coupling brings. The real moments on plutonium, and their order, may be quite different, or they may vanish."]}, "run_times": {"this_property": ["HSE06 single point with band energies (24 atoms, 12 k-points, bands at 3 k-points, spin-polarised): 4.8 min on 32 vCPUs (AMD EPYC).", "PBEsol+U single point, 6 runs (24 atoms, 9 k-points, spin-polarised): 11 to 32 s each on 4 vCPUs (AMD EPYC), summing to 1.9 min.", "PBEsol+U search for the lowest filling of the orbitals (24 atoms, 9 k-points, spin-polarised, light settings): 72 s on 4 vCPUs (AMD EPYC).", "HSE06 single point (24 atoms, 12 k-points, spin-polarised): 3.6 min on 32 vCPUs (AMD EPYC).", "r²SCAN single point with independent-particle optics, 2 runs (24 atoms, 96 k-points, spin-polarised): 2.0 min (1 k-point for the optics, 135 empty bands) and 38 min (185 empty bands, k·p interpolation between the k-points) on 16 vCPUs (Intel Xeon).", "Together these used 15 vCPU-hours."]}}